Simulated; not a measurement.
{"formula": "SrSnO3", "space_group": "Pm-3m", "property": "elastic stiffness", "method": {"name": "r²SCAN, from the stresses under strains of about 1% with the atoms relaxed, at 0 K", "program": "dft", "known_error": "In our tests of r²SCAN on semiconductors and insulators without moments, the bulk modulus was typically 6% from the measured one (167 crystals), and the shear modulus 4%, mostly too high (57)."}, "notes": ["The constants are the independent ones, in Voigt's notation.", "The first three moduli are a polycrystal's, as Hill's means of Reuss's and Voigt's bounds, and they give the sound speeds and the Debye temperature. The hydrostatic bulk modulus is a single crystal's, in the limit of zero pressure. The minimum conductivity is Cahill's estimate of what vibrations alone would carry in the same solid fully disordered, at high temperature, and isn't the crystal's.", "An elastically stable crystal can still have unstable vibrations.", "The values leave out spin–orbit coupling.", "The remaining notes are on the crystal's structure and ground state.", "The gap of an oxide of Zn, Cd, In or tetravalent Sn in r²SCAN is often half the real one."], "structure": {"cell": {"a": 4.06}, "sites": [["Sr", "1a", 0, 0, 0], ["Sn", "1b", 0.5, 0.5, 0.5], ["O", "3c", 0, 0.5, 0.5]], "relaxed_in": "r²SCAN", "starting_structure": "a calculated one from the Materials Project"}, "values": {"bulk_modulus_GPa": 167, "shear_modulus_GPa": 102, "young_modulus_GPa": 254, "poisson_ratio": 0.25, "elastically_stable": true, "elastic_constants_GPa": {"C11": 323, "C12": 88.5, "C44": 92.8}, "density_g_per_cm3": 6.31, "hydrostatic_bulk_modulus_GPa": 167, "bulk_modulus_bounds_GPa": [167, 167], "shear_modulus_bounds_GPa": [101, 103], "universal_anisotropy_index": 0.07, "bulk_over_shear_modulus": 1.64, "young_moduli_along_x_y_z_GPa": [285, 285, 285], "linear_compressibilities_along_x_y_z_per_TPa": [2.0, 2.0, 2.0], "longitudinal_sound_speed_km_per_s": 6.92, "transverse_sound_speed_km_per_s": 4.02, "mean_sound_speed_km_per_s": 4.46, "debye_temperature_K": 559, "minimum_lattice_thermal_conductivity_W_per_m_K": 1.5}, "measured": ["Measured on SrSnO3 (perovskite, Pnma): density 6.434 g/cm³ (from unit-cell volume).", "Measured on SrSnO3 (orthorhombic, Pnma): density 6.56 g/cm³ (powder, X-ray density)."], "ground_state": {"method": "r²SCAN", "program": "dft", "energy_above_hull_meV_per_atom": 35, "magnetic_order": "none"}, "notes_on_the_results": {"notes": ["The remaining notes are on the crystal's structure and ground state.", "The crystal lies 35 meV per atom above another structure of this formula, a measured one (COD 9014162) in space group Pnma."]}, "run_times": {"this_property": ["r²SCAN relaxation in a fixed cell for the elastic constants, 2 runs (5 atoms, 256 k-points, 1 step): 6 to 10 s each on 4 vCPUs."]}}